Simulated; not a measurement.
{"formula": "LaRh4O8", "space_group": "C2/m", "property": "orbital make-up of the electronic states", "method": {"name": "r²SCAN, with Löwdin's projections of the states", "program": "our DFT code", "known_error": "In our tests on 61 crystals, our DFT code and VASP agreed within 0.05 eV on a centre and 1 point on a share nine times in ten, but another choice of orbitals often changes a share by 10 to 60% of itself, and typically moves a centre by 0.1 eV, or by 0.3 for an early metal's d and 0.7 for a metal's p."}, "notes": ["Our DFT code projects the states on free atoms' orbitals, made orthogonal by Löwdin's method, and our own script averages over energy, so counts and shares are approximate.", "A shell's centre is the mean energy of the middle 80% of its filled states, over all its element's atoms, and its marks are the means around their 10% and 90% points. Its count includes its share of the bonds, so a formally empty shell has one too.", "What a shell has below the lowest energy that is counted, as in the 2s bands of N, O and F, is left out, so its count can be short.", "Energies are from the Fermi level, and states are counted down to −12 eV. A shell may have gaps between its marks, so its centre is a mean and needn't be a level. Weight in a distant band can pull a mark far out, and the centre too.", "Densities of states are of both spins, and are converged to about 5%, except beside narrow peaks and in dips. Those at the Fermi level are averaged over about 0.1 eV, so beside a steep edge they take in its tail.", "The rest of the states lies in shells that aren't named, such as most elements' outer s, or in no orbital, as between the atoms. Most metals' empty p shells aren't projected on, so their neighbours' counts and shares take in part of that weight.", "The d shell of La is wide enough to take in part of the neighbours' states, so its weight in the filled states and at the Fermi level can be too high.", "The f shell of La is empty in the free atom, so its count is mixed in from other states, and its weight in the filled states and at the Fermi level depends much on the projection.", "The remaining notes are on the crystal's structure and ground state.", "Without a U, r²SCAN can turn an insulating oxide or halide with moments into a metal.", "r²SCAN can give a metal moments that are too large, or that the real one lacks, and can choose the wrong order."], "caution": "The crystal's structure or ground state is in some doubt; see the notes after the results.", "structure": {"cell": {"a": 10.606, "b": 6.119, "c": 7.696, "beta": 132.94}, "sites": [["La", "2a", 0, 0, 0], ["Rh", "4h", 0, 0.2518, 0.5], ["Rh", "4i", 0.2591, 0, 0.516], ["O", "4i", 0.0014, 0, 0.6788], ["O", "4i", 0.495, 0, 0.3285], ["O", "8j", 0.2419, 0.2416, 0.316]], "relaxed_in": "r²SCAN", "starting_structure": "a calculated one from the Alexandria database"}, "values": {"filled_shells": {"La 5d": {"electrons_per_atom": 1.0, "centre_eV": -4.65, "lower_mark_eV": -6.8, "upper_mark_eV": -1.2}, "La 4f": {"electrons_per_atom": 0.2, "centre_eV": -3.08, "lower_mark_eV": -5.9, "upper_mark_eV": -0.6}, "Rh 4d": {"electrons_per_atom": 7.2, "centre_eV": -2.78, "lower_mark_eV": -6.5, "upper_mark_eV": -0.5}, "O 2p": {"electrons_per_atom": 4.8, "centre_eV": -4.54, "lower_mark_eV": -6.6, "upper_mark_eV": -1.5}}, "states_at_the_fermi_level_per_eV_per_atom": 0.16, "mean_states_per_eV_per_atom_in_ranges_from_the_fermi_level": {"−1.5 to 0 eV": 0.95, "−0.3 to 0 eV": 0.23, "0 to 0.3 eV": 0.26, "0 to 1.5 eV": 0.051}, "shares_at_the_fermi_level_percent": {"Rh 4d": 60, "O 2p": 35, "La 5d": 1, "La 4f": 1, "the rest": 3}, "states_at_the_fermi_level_per_eV_per_atom_of_its_element": {"La 5d": 0.028, "La 4f": 0.015, "Rh 4d": 0.3, "O 2p": 0.088}}, "ground_state": {"method": "r²SCAN", "program": "our DFT code", "energy_above_hull_meV_per_atom": 80, "magnetic_order": "ferromagnetic", "kind_of_order_is_decided_in_this_method": false}, "notes_on_the_results": {"notes": ["Within 1.5 eV of the Fermi level the density of states, per eV and atom and averaged over about 0.1 eV, is highest (1.28) at −0.60 eV. It stays above half of that from −1.73 to −0.28 eV, which reaches beyond those 1.5 eV. Unaveraged, it is under 0.002, as in a gap or a very light band, from about +0.16 to +1.56 eV.", "The remaining notes are on the crystal's structure and ground state.", "Another structure of this formula, one from Alexandria in space group R-3m, lies 20 meV per atom below the crystal.", "The magnetic order is undecided, since the lowest states are too close to rank with confidence.", "The ground state's Fermi level lies about 0.2 eV below a gap of about 1.4 eV, with 1 hole between them for every 13 atoms."]}, "run_times": {"this_property": ["Our DFT code, r²SCAN single point with density of states (13 atoms, 8×8×8 k-mesh, 14×14×14 k-mesh for the density of states, spin-polarised): 5.7 min on 16 vCPUs (Intel Xeon)."]}}